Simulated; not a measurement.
{"formula": "Sr2PtGa4Sn2", "space_group": "I4/mmm", "property": "Mössbauer parameters", "of": {"nucleus": "119Sn"}, "method": {"name": "r²SCAN", "program": "dft", "known_error": "In our tests its isomer shifts missed 27 measured ones by 0.12 mm/s on average, and its splittings were typically a quarter off, and too large for tin(II)."}, "notes": ["The parameters are for atoms at rest. Velocities are for the γ ray of 23.87 keV. The splitting has the sign of eQVzz, for the excited level's tabulated quadrupole moment Q of −132 mb (Stone, IAEA, INDC(NDS)-0833, 2021).", "The isomer shift is against CaSnO₃ or SnO₂, from the density at the nucleus by a straight line that is fitted to the measured shifts of 27 sites. How well it ranks similar crystals hasn't been tested.", "Spin–orbit coupling is left out, which can move the gradients at and beside Pt and Sn. In our tests it moved some heavy elements' by next to nothing, and Bi's in Bi₂Se₃ by over half."], "structure": {"cell": {"a": 6.622, "c": 9.442}, "sites": [["Sr", "4d", 0, 0.5, 0.25], ["Pt", "2a", 0, 0, 0], ["Ga", "8h", 0.2777, 0.2777, 0], ["Sn", "4e", 0, 0, 0.2914]], "relaxed_in": "r²SCAN", "starting_structure": "a calculated one from the Alexandria database"}, "values": {"sites": {"Sn": {"isomer_shift_mm_per_s": 2.1, "quadrupole_splitting_mm_per_s": -0.1, "Vzz_1e21_V_per_m2": 1.15, "asymmetry": 0, "Vzz_axis": "along c (towards a neighbouring Pt)"}}}, "ground_state": {"method": "r²SCAN", "program": "dft", "energy_above_hull_meV_per_atom": 134, "magnetic_order": "none"}, "notes_on_the_results": {"notes": ["By Löwdin's projections, Sn's valence shell holds 1.28 s and 2.55 p electrons, of which the p orbital along the axis of Vzz holds 0.84 electrons, and the two across it 0.85 each on average. These counts move charge from anions to cations, so they compare only between sites with like neighbours, and to about 0.03 electron. In our tests an imbalance of under 0.2 electron followed the gradient poorly. In a few test crystals an s electron was worth about +3.6 mm/s of shift, and a p electron −0.4."]}, "run_times": {"this_property": ["r²SCAN single point with electric field gradients (9 atoms, 2,025 k-points): 14 s on 16 vCPUs (AMD EPYC).", "r²SCAN single point with electric field gradients (9 atoms, 10×10×10 k-mesh): 33 s on 4 vCPUs (AMD EPYC).", "r²SCAN single point (9 atoms, 432 k-points): 23 s on 4 vCPUs (AMD EPYC).", "Together these used 7.5 vCPU-minutes."]}}